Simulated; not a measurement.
{"formula": "Co3InSnS2", "space_group": "R-3m", "property": "Seebeck coefficient against doping and temperature", "of": {"carriers": "holes"}, "method": {"name": "Boltzmann equation at a constant relaxation time, on HSE06's bands with spin–orbit coupling, as our own script fitted them to its levels and r²SCAN's", "program": "The DFT code and BoltzTraP2 26.3.1", "known_error": "In our tests on 16 doped crystals with gaps under 1 eV in r²SCAN, it missed 66 measured coefficients by 20 μV/K in the median, and nine in ten by under 70."}, "notes": ["BoltzTraP2 interpolated the bands from 300 k-points that symmetry leaves distinct, and misses further points near the edges by about 2 meV.", "Each mass is that of one parabolic band with as many holes and the same conductivity or Seebeck coefficient. Those are of the holes alone, and count the undoped crystal's own among them.", "The values without an axis are for grains of all orientations side by side.", "While one sign of carrier conducts, the coefficient depends on how the relaxation time changes with energy, and not on its length. The second set of values has scattering in proportion to the density of states, which in doped crystals missed measurements by more, nearly always falling short, and sometimes had the wrong sign.", "The highest power factor is sought among the dopings of 10¹⁷ to 10²¹ per cm³ that give the coefficient the carriers' own sign, and leave the Fermi level within 0.5 eV of the gap.", "Doping only moves the Fermi level in the static crystal's bands, which is crude at 10²¹ per cm³. Phonon drag and polarons are left out, and whether the crystal can be so doped or so heated isn't calculated.", "The remaining notes are on the crystal's structure and ground state.", "r²SCAN puts the magnetic metals Cr, Fe and Co too low in energy beside many of their compounds, so this crystal's energy above the hull may be too high."], "caution": "The crystal's structure or ground state is in some doubt; see the notes after the results.", "structure": {"cell": {"a": 5.252, "c": 13.528}, "sites": [["Co", "9d", 0.5, 0, 0.5], ["In", "3a", 0, 0, 0], ["Sn", "3b", 0, 0, 0.5], ["S", "6c", 0, 0, 0.279]], "relaxed_in": "r²SCAN", "starting_structure": "a calculated one from the Materials Project"}, "values": {"net_doping_per_cm3": [1e+18, 1e+19, 1e+20, 1e+21], "seebeck_coefficient_microvolt_per_K": {"300 K": [397, 237, 132, 41], "600 K": [505, 386, 216, 84], "900 K": [265, 345, 273, 120]}, "seebeck_coefficient_with_scattering_by_density_of_states_microvolt_per_K": {"300 K": [264, 87, 23, 12], "600 K": [394, 221, 80, 31], "900 K": [310, 276, 142, 49]}, "seebeck_coefficient_by_axis_microvolt_per_K": {"a": {"300 K": [377, 215, 118, 41], "600 K": [490, 367, 203, 85], "900 K": [242, 329, 266, 124]}, "c": {"300 K": [437, 277, 148, 42], "600 K": [523, 410, 229, 83], "900 K": [289, 362, 281, 117]}}, "conductivity_over_relaxation_time_1e18_per_ohm_m_s": {"300 K": [0.091, 0.82, 6.3, 47], "600 K": [0.081, 0.63, 5.7, 45], "900 K": [0.59, 0.85, 5.2, 42]}, "conductivity_over_relaxation_time_by_axis_1e18_per_ohm_m_s": {"a": {"300 K": [0.091, 0.79, 5.1, 33], "600 K": [0.067, 0.52, 4.4, 32], "900 K": [0.46, 0.66, 3.9, 31]}, "c": {"300 K": [0.091, 0.89, 8.8, 75], "600 K": [0.11, 0.85, 8.3, 71], "900 K": [0.85, 1.2, 7.7, 66]}}, "undoped_seebeck_coefficient_microvolt_per_K": {"600 K": 362, "900 K": 248}, "undoped_seebeck_coefficient_with_scattering_by_density_of_states_microvolt_per_K": {"600 K": 461, "900 K": 313}, "undoped_seebeck_coefficient_by_axis_microvolt_per_K": {"a": {"600 K": 365, "900 K": 225}, "c": {"600 K": 360, "900 K": 274}}, "undoped_conductivity_over_relaxation_time_1e18_per_ohm_m_s": {"600 K": 0.041, "900 K": 0.57}, "undoped_conductivity_over_relaxation_time_by_axis_1e18_per_ohm_m_s": {"a": {"600 K": 0.033, "900 K": 0.44}, "c": {"600 K": 0.055, "900 K": 0.82}}, "undoped_carriers_of_each_sign_per_cm3": {"600 K": 5.2e+17, "900 K": 8.4e+18}, "fermi_level_below_the_valence_band_top_eV": {"300 K": [-0.04, 0.03, 0.12, 0.32], "600 K": [-0.17, -0.06, 0.08, 0.3], "900 K": [-0.18, -0.14, 0.02, 0.28]}, "conductivity_mass_in_electron_masses": {"300 K": [0.31, 0.34, 0.45, 0.6], "600 K": [0.44, 0.45, 0.49, 0.63], "900 K": [0.53, 0.53, 0.55, 0.66]}, "seebeck_mass_in_electron_masses": {"300 K": [0.47, 0.61, 1.1, 1.4], "600 K": [0.98, 1.0, 1.2, 1.5], "900 K": [1.2, 1.2, 1.3, 1.5]}, "highest_power_factor_over_relaxation_time_1e10_W_per_m_K2_s": {"300 K": 11, "600 K": 34, "900 K": 62}, "doping_at_that_power_factor_per_cm3": {"300 K": 2e+20, "600 K": 4e+20, "900 K": 9e+20}, "seebeck_coefficient_at_that_power_factor_microvolt_per_K": {"300 K": 103, "600 K": 127, "900 K": 129}, "gap_of_these_bands_eV": 0.62}, "ground_state": {"method": "r²SCAN", "program": "dft", "energy_above_hull_meV_per_atom": 34, "magnetic_order": "none"}, "notes_on_the_results": {"notes": ["The bands are r²SCAN's, corrected by a fit to HSE06's own levels at 56 k-points. Near the edges the fit misses a point that is left out of it by about 16 meV, on average.", "The bands have a gap of 0.62 eV, against a gap of 0.25 eV in r²SCAN with spin–orbit coupling. HSE06 was made self-consistent on a thin k-mesh, which can widen a narrow gap by about 0.05 eV.", "Within 0.3 eV of their top, the valence bands have maxima at the zone-boundary point k = (0, 0, 1.5) (one valley), at the zone-boundary point k = (0.5, 0, 0.5) (3 valleys, 0.08 eV lower) and at the zone-boundary point k = (0, 0, 1.5) (one valley, 0.26 eV lower). Here k is in the reciprocal axes of the conventional cell. Near the valence band's top the fit misses one of HSE06's own levels by 34 meV, so a valley there may be only the fit's, and the holes' masses and coefficients may be well off. Valleys with a barrier of under 15 meV between them count as one.", "The undoped crystal's own electrons and holes change the coefficient by 10 μV/K or more up to 10¹⁸ per cm³ at 600 K and up to 10¹⁹ at 900 K, and the second set's often at heavier doping and lower temperature too. Those values hang on the gap, and on giving electrons and holes the same relaxation time.", "The undoped values hang on the gap, and the coefficient above all on the assumption that electrons and holes have the same relaxation time. At 300 K the gap is too wide for the sums to give them.", "The remaining notes are on the crystal's structure and ground state.", "In r²SCAN, a gap as narrow as this crystal's is often half the real one, or less."]}, "run_times": {"this_property": ["r²SCAN+SOC single point with band energies, 6 runs (7 atoms, 6×6×6 k-mesh): from 8 s (bands at 36 k-points) to 25 s (bands at 105 k-points) on 16 vCPUs (AMD EPYC), summing to 90 s.", "r²SCAN+SOC single point with band energies (7 atoms, 6×6×6 k-mesh, bands at 10 k-points): 18 s on 4 vCPUs (AMD EPYC).", "Gaussian-process model of a hybrid's correction to the bands, 4 runs: 1 to 2 s each on 4 vCPUs (AMD EPYC), summing to 5 s.", "HSE06+SOC single point with band energies, 3 runs (7 atoms, 50 k-points, light settings): from 64 s to 88 s (both of those: bands at 14 k-points) on 16 vCPUs (AMD EPYC), summing to 3.7 min.", "BoltzTraP2, band interpolation and Boltzmann transport (7 atoms, 8 bands, 300 irreducible k-points): 7 s on 4 vCPUs (AMD EPYC).", "BoltzTraP2, band interpolation and search for valleys (7 atoms, 8 bands, 300 irreducible k-points): 3 s on 4 vCPUs (AMD EPYC).", "Together these used 85 vCPU-minutes."]}}